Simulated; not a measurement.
{"formula": "VCr", "space_group": "Imma", "property": "relaxed structure and formation energy", "method": {"name": "r²SCAN", "program": "dft", "known_error": "On magnetic metals in our tests, it missed measured formation enthalpies by 0.08 eV per atom and volumes by 2% on average. Its competing phases and elements may have used one too. Put on one zero, their energies agreed within 0.13 meV per atom in nine of ten, but about one magnetic run in fifty ended in another state."}, "notes": ["A learned potential took the relaxation's first steps, and DFT finished it. No distortion of lower symmetry was looked for, except any that an order of spins or orbitals brings, so the crystal may be unstable against one.", "The hull is built from a list of measured and predicted phases of these elements, in the same method. Most of those were relaxed by a learned potential and then loosely by DFT, which in a few left the potential's cell as it was.", "In our tests the cohesive energies of 22 transition metals missed by 0.4 eV per atom on average, and a compound carries its elements' errors in proportion.", "The states at the Fermi level are averaged over about 0.1 eV.", "The formation energy is relative to bcc V and antiferromagnetic bcc Cr.", "r²SCAN puts the magnetic metals Cr, Fe and Co too low in energy beside many of their compounds, so one that has been made can seem unstable, most of all where that element is among its competing phases. In our tests, the formation energies of CoSb, Co₂P, Zr₂Co, HfCo₂, FeGe, FeSi and Cr₃Si lay about 0.1 to 0.2 eV per atom above measured ones, but those of Pt's alloys with Cr or Fe (CrPt₃, FePt, FePt₃ and Fe₃Pt) lay about as far below.", "r²SCAN can give a metal moments that are too large, or that the real one lacks, and can choose the wrong order."], "structure": {"cell": {"a": 2.938, "b": 4.082, "c": 8.397}, "sites": [["V", "4e", 0, 0.25, 0.1196], ["Cr", "4e", 0, 0.25, 0.629]], "relaxed_in": "r²SCAN", "before_relaxation": {"source": "a calculated one from the Open Quantum Materials Database", "space_group": "Imma", "cell": {"a": 2.89, "b": 4.046, "c": 8.319}, "sites": [["V", "4e", 0, 0.25, 0.1204], ["Cr", "4e", 0, 0.25, 0.63]]}}, "values": {"formation_energy_eV_per_atom": 0.036, "energy_above_hull_meV_per_atom": 36, "cohesive_energy_eV_per_atom": 4.04, "band_gap_eV": 0.0, "states_at_fermi_level_per_eV_per_atom": 0.91, "unenhanced_sommerfeld_coefficient_mJ_per_K2_per_mol_of_atoms": 2.14, "density_g_per_cm3": 6.79, "volume_Å3_per_atom": 12.59, "magnetic_order": "antiferromagnetic", "kind_of_order_is_decided_in_this_method": true, "net_moment_μB_per_formula_unit": 0.0, "dimensions_of_bonding": 3, "is_polar": false, "nearest_neighbours_Å": {"Cr–Cr": 2.51, "V–Cr": 2.52}, "neighbours": {"V": "8 Cr (4 at 2.52, 2 at 2.55 and 2 at 2.94 Å) and 6 V (2 at 2.64, 2 at 2.86 and 2 at 2.94 Å)", "Cr": "6 Cr (2 at 2.51, 2 at 2.94 and 2 at 2.98 Å) and 8 V (4 at 2.52, 2 at 2.55 and 2 at 2.94 Å)"}, "lowest_mixture_of_other_formulas": [{"formula": "Cr", "share_of_atoms": 0.5}, {"formula": "V", "share_of_atoms": 0.5}], "energy_above_that_mixture_meV_per_atom": 36}, "notes_on_the_results": {"notes": ["Another structure of this formula, one built by analogy with a form of VMn, in space group Pm-3m, lies 6 meV per atom below the crystal. That structure has a formation energy of 0.030 eV per atom and 12.7 Å³ per atom, and is listed with 2 atoms in its primitive cell. On its own mesh of k-points, that structure's gap is zero in r²SCAN."]}, "run_times": {"relaxation_and_ground_state": ["The learned potential PET-OMat, first guess at the structure, which DFT may not use (4 atoms): 8 s on 4 vCPUs (AMD EPYC).", "r²SCAN single point, 15 runs: from 4 s (4 atoms, 200 k-points, spin-polarised) to 20 s (4 atoms, 960 k-points, spin-polarised, light settings) on 4 vCPUs (AMD EPYC), summing to 3.2 min.", "r²SCAN single point, 12 runs (8 atoms, spin-polarised): from 7 s (512 k-points, light settings) to 17 s (2,160 k-points) on 16 vCPUs (AMD EPYC), summing to 1.9 min.", "r²SCAN relaxation (4 atoms, 960 k-points, 5 steps): 10 s on 4 vCPUs (AMD EPYC).", "r²SCAN relaxation, 6 runs: from 12 s (4 atoms, 960 k-points, spin-polarised, 7 steps) to 22 s (8 atoms, 2,160 k-points, spin-polarised, 6 steps) on 16 vCPUs (AMD EPYC), summing to 93 s.", "r²SCAN single point, 5 runs (spin-polarised, light settings): from 37 s (8 atoms, 480 k-points) to 60 s (4 atoms, 960 k-points) on 4 vCPUs (AMD EPYC), summing to 4.2 min.", "r²SCAN single point with band energies (8 atoms, 2,160 k-points, bands at 381 k-points, spin-polarised): 19 s on 16 vCPUs (AMD EPYC).", "Together these used 91 vCPU-minutes."]}}